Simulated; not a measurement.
{"formula": "PtSiSb", "space_group": "P2_1/c", "property": "orbital make-up of the electronic states", "method": {"name": "r²SCAN, with Löwdin's projections of the states", "program": "our DFT code", "known_error": "In our tests on 61 crystals, our DFT code and VASP agreed within 0.05 eV on a centre and 1 point on a share nine times in ten, but another choice of orbitals often changes a share by 10 to 60% of itself, and typically moves a centre by 0.1 eV, or by 0.3 for an early metal's d and 0.7 for a metal's p."}, "notes": ["Our DFT code projects the states on free atoms' orbitals, made orthogonal by Löwdin's method, and our own script averages over energy, so counts and shares are approximate.", "A shell's centre is the mean energy of the middle 80% of its filled states, over all its element's atoms, and its marks are the means around their 10% and 90% points. Its count includes its share of the bonds, so a formally empty shell has one too.", "Energies are from the valence-band top, and states are counted down to −12 eV, or −17 for Si 3p, Sb 5s and Sb 5p. A shell may have gaps between its marks, so its centre is a mean and needn't be a level. Weight in a distant band can pull a mark far out, and the centre too.", "The shares of the highest filled and the lowest empty state are means over any states that are degenerate with them. Those within 0.3 eV can differ, since a flatter band nearby can outweigh that state.", "The rest of the states lies in shells that aren't named, such as most elements' outer s, or in no orbital, as between the atoms. Most metals' empty p shells aren't projected on, so their neighbours' counts and shares take in part of that weight.", "These states are calculated without spin–orbit coupling, which would split Pt 5d and Sb 5p."], "caution": "The crystal's structure or ground state is in some doubt; see the notes after the results.", "structure": {"cell": {"a": 6.414, "b": 6.357, "c": 6.422, "beta": 115.39}, "sites": [["Pt", "4e", 0.212, 0.0159, 0.211], ["Si", "4e", 0.151, 0.1398, 0.8311], ["Sb", "4e", 0.3385, 0.6217, 0.1473]], "relaxed_in": "r²SCAN", "starting_structure": "a calculated one from the Alexandria database"}, "values": {"filled_shells": {"Pt 5d": {"electrons_per_atom": 8.9, "centre_eV": -4.69, "lower_mark_eV": -6.8, "upper_mark_eV": -2.8}, "Si 3p": {"electrons_per_atom": 2.7, "centre_eV": -3.98, "lower_mark_eV": -8.4, "upper_mark_eV": -1.0}, "Sb 5s": {"electrons_per_atom": 1.7, "centre_eV": -9.66, "lower_mark_eV": -11.9, "upper_mark_eV": -4.0}, "Sb 5p": {"electrons_per_atom": 3.3, "centre_eV": -3.62, "lower_mark_eV": -7.7, "upper_mark_eV": -0.9}}, "shares_within_0.3_eV_of_the_valence_band_top_percent": {"Sb 5p": 49, "Si 3p": 35, "Pt 5d": 4, "Sb 5s": 2, "the rest": 10}, "shares_within_0.3_eV_of_the_conduction_band_bottom_percent": {"Pt 5d": 31, "Si 3p": 30, "Sb 5p": 21, "Sb 5s": 8, "the rest": 11}, "shares_of_the_highest_filled_state_percent": {"Sb 5p": 50, "Si 3p": 38, "Sb 5s": 1, "Pt 5d": 1, "the rest": 9}, "shares_of_the_lowest_empty_state_percent": {"Pt 5d": 36, "Si 3p": 26, "Sb 5p": 17, "Sb 5s": 12, "the rest": 9}}, "ground_state": {"method": "r²SCAN", "program": "our DFT code", "energy_above_hull_meV_per_atom": 9, "magnetic_order": "none"}, "notes_on_the_results": {"notes": ["The remaining notes are on the crystal's structure and ground state.", "The crystal lies 9 meV per atom above another structure of this formula, a measured one (COD 1536208) in space group Pbca.", "Without spin–orbit coupling, a narrow gap in r²SCAN of a compound of Sb, Te, Hg or Tl can be too wide as well as too narrow."]}, "run_times": {"this_property": ["Our DFT code, r²SCAN single point with density of states (12 atoms, 5×5×5 k-mesh, 900-point k-mesh for the density of states): 36 s on 16 vCPUs (AMD EPYC)."]}}